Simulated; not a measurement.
{"formula": "ScAlTeO6", "space_group": "P-31c", "property": "point defect", "of": {"defect": "Zr on Sc's site"}, "method": {"name": "r²SCAN supercell at one k-point, searched from several starting structures in PBEsol, corrected for its size, and set against HSE06's band edges", "program": "VASP 6.6.1, with our DFT code for the band edges and the permittivity, and pydefect 0.10.1 for the correction"}, "notes": ["Charges from +1 to −1 were calculated, in a supercell of 72 atoms whose images lie 9.9 Å apart. There, at one mean-value k-point, away from Γ, VASP relaxed eight defect structures with PBEsol, and then, with r²SCAN, the best at each charge that the defect held. A relaxation stops, often at its first step in the second functional, once it is predicted to gain under 4 meV more in the first or 8 meV in the second, and that gain is counted. One that runs out of steps may have up to 50 meV left. The size correction (after Kumagai and Oba) uses a static permittivity of 13.3 to 13.4 by axis.", "Where Zr has a partly filled d or f shell, its levels are less sure, since r²SCAN misplaces such a shell.", "The remaining notes are on the crystal's structure and ground state.", "The gap in r²SCAN is typically 20 to 30% too narrow, by our tests."], "caution": "Some of these results are doubtful; see the notes after them.", "structure": {"cell": {"a": 4.957, "c": 9.149}, "sites": [["Sc", "2b", 0, 0, 0], ["Al", "2c", "1/3", "2/3", 0.25], ["Te", "2d", "2/3", "1/3", 0.25], ["O", "12i", 0.0026, 0.355, 0.1361]], "relaxed_in": "r²SCAN", "starting_structure": "a calculated one from the Alexandria database"}, "values": {"host_band_gap_eV": 5.29, "stable_charges": null, "transition_levels": [{"charges": "+1/0", "above_valence_band_eV": null, "below_conduction_band_eV": null}, {"charges": "0/-1", "above_valence_band_eV": null, "below_conduction_band_eV": null}], "formation_energy_with_fermi_level_at_valence_band_top_eV": {"+1": -2.43, "0": null, "-1": 5.97}, "formation_energy_with_fermi_level_in_mid_gap_eV": 0.21, "growth_for_these_energies": {"favours_the_defect": "most", "chemical_potentials_from_elements_at_0_K_eV": {"Zr": -9.03, "Sc": -8.31}, "in_equilibrium_with": ["the phases into which the crystal would decompose, in its place", "solid Sc₂TeO₆ from the Materials Project", "solid ZrO₂ from the Materials Project", "solid ZrTe₃O₈ from the Materials Project"]}, "unpaired_electrons": {"+1": 0, "0": 1, "-1": 0}}, "ground_state": {"method": "r²SCAN", "program": "our DFT code", "energy_above_hull_meV_per_atom": 24, "magnetic_order": "none"}, "notes_on_the_results": {"notes": ["Aligned by the mean electrostatic potential, HSE06's valence-band top lies 0.84 eV below r²SCAN's, and its conduction-band bottom 0.46 eV above r²SCAN's, whose gap is 3.99 eV with the supercell's settings. These values leave out spin–orbit coupling, which hardly changes the ground state's gap. Unless it is said below, a deep level stays put while those edges move, so its depth changes by that edge's shift.", "The charges' crossing (+1/−1) lies 4.20 eV above the valence-band top.", "At a charge of +1, it has 6 O at 2.13 Å, where Sc had 6 O at 2.15 Å. At a charge of −1, it has 6 O at 1.93 to 2.20 Å, where Sc had 6 O at 2.15 Å. At a charge of 0 the defect has the localised electron. 26% of its orbital is on one Te, with 56% in all on six O nearby. The Te's 6 bonds to O, of 1.91 to 1.95 Å, lengthen by between 0.06 and 0.17 Å.", "These energies put the crystal 24 meV per atom above its competing phases of other formulas, which is within the functional's error, so it is taken as level with them, which narrows the chemical potentials' range or fixes them.", "The following capture's numbers are only for information, and aren't settled, since the energy of one of its two charges isn't. At a charge of 0 the defect can capture a hole from the valence-band top, which frees 4.05 eV. The atoms then move, by 1.3 amu^½ Å in mass-weighted distance, and give 1.39 eV to phonons, so the emission peaks at 2.66 eV. Of that relaxation, 0.35 eV is the correction for the cell's size, mostly for the ions' polarisation beyond it. The motion and its forces are only those within the cell. By the forces that set off that motion, the phonons' mean energy is 77 meV, and so the Huang–Rhys factor is 18. That makes the band 0.77 eV wide at half its height in the cold, and 0.81 eV at 300 K. The two states' parabolas cross 1.3 eV up, which is the classical barrier to capture without light. Any error in HSE06's gap passes into these energies.", "At a charge of 0 the electron is loosely trapped. In our tests such ones came out up to 1.1 eV deeper than in HSE06, so that charge's energy and levels aren't settled.", "These numbers aren't settled, and are only for information. The charges that came out stable are +1, 0 and −1. With the Fermi level at the valence-band top, the formation energy came out at 1.62 eV at a charge of 0. A localised carrier's energy is from an orbital of the distorted cell without it, and moves with its band edge from r²SCAN to HSE06. Counted from the valence-band top, the runs put the level (+1/0) at 4.05 eV and the level (0/−1) at 4.36 eV.", "O₂ is taken as no richer than at 1000 K and 1 bar, and all else is at 0 K. With the Fermi level less than 2.43 eV above the valence-band top its energy is below zero, so it would form until it had pushed the Fermi level back.", "Only the nearest neighbours are listed, so longer bonds may be left out. HSE06 often makes so wide a gap too narrow, by a few tenths of an eV or, in the widest, by over 2 eV, so levels may lie further from one edge or both than is given, and one just inside the true gap may be missed. The edges' error also passes into the formation energies of charged states, and of those with a shallow or localised carrier."], "on_the_method": {"known_error": "Twenty donors' levels were 0.15 eV from measured ones on average, but the seven deeper than 0.1 eV were 0.4 off and the worst 1.4; formation energies were 0.5 eV off for Schottky and Frenkel pairs, nearly all in halides, and a like calculation of neutral oxygen vacancies was 0.8 eV off."}}, "run_times": {"this_property": ["Our DFT code, r²SCAN single point (18 atoms, 75 k-points): 7 s on 4 vCPUs (AMD EPYC).", "Our DFT code, HSE06 single point with band energies (18 atoms, 32 k-points, bands at 3 k-points): 35 s on 16 vCPUs (AMD EPYC).", "Our DFT code, r²SCAN single point with band energies (18 atoms, 144 k-points, bands at 4 k-points): 12 s on 4 vCPUs (AMD EPYC).", "Our DFT code, r²SCAN DFPT Γ-point phonons, permittivity and Born charges with their ground state (18 atoms, 75 k-points, further k-points of its own for the field's response): 35 s on 16 vCPUs (AMD EPYC).", "pydefect, finite-size charge corrections, 11 runs: 2 to 3 s each on 4 vCPUs (AMD EPYC), summing to 25 s.", "Its runs, timed or not, include those on the perfect crystal, and any on an element, but not those behind its hull of competing phases."]}}